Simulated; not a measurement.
{"formula": "Ca3ZnGa2", "space_group": "Cmmm", "property": "Bader charges", "method": {"name": "r²SCAN, with Bader's analysis of the density", "program": "our DFT code", "known_error": "In our tests on over 100 crystals, our DFT code's and VASP's mean charges of an element differed by 0.01 e in the median, and by about 0.3 e at most, in perchlorates, where our DFT code's match a calculation with all the electrons."}, "notes": ["A Bader charge is not an oxidation state: in a salt it's usually smaller, and in an alloy it also counts how the atoms share the space.", "Our own script averages the atoms' charges, and gives any maximum of the density on a bond between two like atoms of a non-metal or metalloid to those atoms.", "Electrons between the atoms, as in an electride, count as an atom's unless the density has a maximum there."], "values": {"mean_charges_e": {"Ca": 1.3, "Zn": -1.16, "Ga": -1.37}, "mean_basin_volumes_Å3": {"Ca": 15.0, "Zn": 31.9, "Ga": 34.5}}, "structure": {"cell": {"a": 5.181, "b": 15.55, "c": 3.622}, "sites": [["Ca", "2a", 0, 0, 0], ["Ca", "4i", 0, 0.333, 0], ["Zn", "2c", 0.5, 0, 0.5], ["Ga", "4j", 0, 0.1656, 0.5]], "relaxed_in": "r²SCAN", "starting_structure": "a calculated one from the Alexandria database"}, "ground_state": {"method": "r²SCAN", "program": "our DFT code", "energy_above_hull_meV_per_atom": 52, "magnetic_order": "none"}, "run_times": {"this_property": ["Our DFT code, r²SCAN single point with Bader charges (6 atoms, 640 k-points): 38 s on 4 vCPUs (Intel Xeon)."]}}